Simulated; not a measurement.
{"formula": "Ni6GeTe2", "space_group": "I4mm", "property": "orbital make-up of the electronic states", "method": {"name": "r²SCAN, with Löwdin's projections of the states", "program": "our DFT code", "known_error": "In our tests on 61 crystals, our DFT code and VASP agreed within 0.05 eV on a centre and 1 point on a share nine times in ten, but another choice of orbitals often changes a share by 10 to 60% of itself, and typically moves a centre by 0.1 eV, or by 0.3 for an early metal's d and 0.7 for a metal's p."}, "notes": ["Our DFT code projects the states on free atoms' orbitals, made orthogonal by Löwdin's method, and our own script averages over energy, so counts and shares are approximate.", "A shell's centre is the mean energy of the middle 80% of its filled states, over all its element's atoms, and its marks are the means around their 10% and 90% points. Its count includes its share of the bonds, so a formally empty shell has one too.", "Energies are from the Fermi level, and states are counted down to −12 eV, or −17 for Ge 4s, Ge 4p, Te 5s and Te 5p. A shell may have gaps between its marks, so its centre is a mean and needn't be a level. Weight in a distant band can pull a mark far out, and the centre too.", "Densities of states are of both spins, and are converged to about 5%, except beside narrow peaks and in dips. Those at the Fermi level are averaged over about 0.1 eV, so beside a steep edge they take in its tail.", "The rest of the states lies in shells that aren't named, such as most elements' outer s, or in no orbital, as between the atoms. Most metals' empty p shells aren't projected on, so their neighbours' counts and shares take in part of that weight.", "These states are calculated without spin–orbit coupling, which would split Te 5p."], "caution": "The crystal's structure or ground state is in some doubt; see the notes after the results.", "values": {"filled_shells": {"Ni 3d": {"electrons_per_atom": 8.9, "centre_eV": -2.02, "lower_mark_eV": -3.9, "upper_mark_eV": -0.7}, "Ge 4s": {"electrons_per_atom": 1.5, "centre_eV": -10.15, "lower_mark_eV": -11.3, "upper_mark_eV": -4.9}, "Ge 4p": {"electrons_per_atom": 3.2, "centre_eV": -4.89, "lower_mark_eV": -7.0, "upper_mark_eV": -2.4}, "Te 5s": {"electrons_per_atom": 1.8, "centre_eV": -12.64, "lower_mark_eV": -13.8, "upper_mark_eV": -7.4}, "Te 5p": {"electrons_per_atom": 4.3, "centre_eV": -4.71, "lower_mark_eV": -7.0, "upper_mark_eV": -1.5}}, "states_at_the_fermi_level_per_eV_per_atom": 0.56, "mean_states_per_eV_per_atom_in_ranges_from_the_fermi_level": {"−1.5 to 0 eV": 1.54, "−0.3 to 0 eV": 0.56, "0 to 0.3 eV": 0.57, "0 to 1.5 eV": 0.48}, "shares_at_the_fermi_level_percent": {"Ni 3d": 71, "Te 5p": 16, "Ge 4p": 6, "Te 5s": 1, "the rest": 6}, "states_at_the_fermi_level_per_eV_per_atom_of_its_element": {"Ni 3d": 0.59, "Ge 4s": 0.024, "Ge 4p": 0.28, "Te 5s": 0.025, "Te 5p": 0.4}}, "structure": {"cell": {"a": 3.721, "c": 18.705}, "sites": [["Ni", "2a", 0, 0, 0], ["Ni", "2a", 0, 0, 0.3087], ["Ni", "4b", 0, 0.5, 0.0867], ["Ni", "4b", 0, 0.5, 0.4125], ["Ge", "2a", 0, 0, 0.4987], ["Te", "2a", 0, 0, 0.1742], ["Te", "2a", 0, 0, 0.8184]], "relaxed_in": "r²SCAN", "starting_structure": "a calculated one, made by putting other elements into a structure from the Materials Project or the Crystallography Open Database and relaxing it with the learned potential PET-OMat"}, "ground_state": {"method": "r²SCAN", "program": "our DFT code", "energy_above_hull_meV_per_atom": 50, "magnetic_order": "ferromagnetic", "kind_of_order_is_decided_in_this_method": false}, "notes_on_the_results": {"notes": ["Within 1.5 eV of the Fermi level the density of states, per eV and atom and averaged over about 0.1 eV, is highest (2.54) at −1.10 eV. Within 1.5 eV of the Fermi level it is lowest (0.24) at the upper end of that range.", "The remaining notes are on the crystal's structure and ground state.", "The magnetic order is undecided, since the lowest states are too close to rank with confidence. DFT often gives a metal weak moments that the real one lacks, so this one's may not be real."]}, "run_times": {"this_property": ["Our DFT code, r²SCAN single point with density of states (9 atoms, 10×10×10 k-mesh, 18×18×18 k-mesh for the density of states, spin-polarised): 1.7 min on 16 vCPUs (AMD EPYC)."]}}